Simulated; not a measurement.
{"formula": "CaNiPtGe2", "space_group": "I-4m2", "property": "orbital make-up of the electronic states", "method": {"name": "r²SCAN, with Löwdin's projections of the states", "program": "our DFT code", "known_error": "In our tests on 61 crystals, our DFT code and VASP agreed within 0.05 eV on a centre and 1 point on a share nine times in ten, but another choice of orbitals often changes a share by 10 to 60% of itself, and typically moves a centre by 0.1 eV, or by 0.3 for an early metal's d and 0.7 for a metal's p."}, "notes": ["Our DFT code projects the states on free atoms' orbitals, made orthogonal by Löwdin's method, and our own script averages over energy, so counts and shares are approximate.", "A shell's centre is the mean energy of the middle 80% of its filled states, over all its element's atoms, and its marks are the means around their 10% and 90% points. Its count includes its share of the bonds, so a formally empty shell has one too.", "Energies are from the Fermi level, and states are counted down to −12 eV, or −17 for Ge 4s and Ge 4p. A shell may have gaps between its marks, so its centre is a mean and needn't be a level. Weight in a distant band can pull a mark far out, and the centre too.", "Densities of states are of both spins, and are converged to about 5%, except beside narrow peaks and in dips. Those at the Fermi level are averaged over about 0.1 eV, so beside a steep edge they take in its tail.", "The rest of the states lies in shells that aren't named, such as most elements' outer s, or in no orbital, as between the atoms. Most metals' empty p shells aren't projected on, so their neighbours' counts and shares take in part of that weight.", "The empty d shell of Ca is projected on for the shares, and not for the counts.", "The d shell of Ca is wide enough to take in part of the neighbours' states, so its weight at the Fermi level can be too high.", "These states are calculated without spin–orbit coupling, which would split Pt 5d."], "structure": {"cell": {"a": 4.157, "c": 10.217}, "sites": [["Ca", "2a", 0, 0, 0], ["Ni", "2c", 0, 0.5, 0.25], ["Pt", "2d", 0, 0.5, 0.75], ["Ge", "4e", 0, 0, 0.3748]], "relaxed_in": "r²SCAN", "starting_structure": "a calculated one from the Alexandria database"}, "values": {"filled_shells": {"Ni 3d": {"electrons_per_atom": 8.9, "centre_eV": -1.9, "lower_mark_eV": -3.1, "upper_mark_eV": -0.7}, "Pt 5d": {"electrons_per_atom": 9.1, "centre_eV": -4.14, "lower_mark_eV": -5.9, "upper_mark_eV": -1.8}, "Ge 4s": {"electrons_per_atom": 1.5, "centre_eV": -9.33, "lower_mark_eV": -11.1, "upper_mark_eV": -3.1}, "Ge 4p": {"electrons_per_atom": 3.2, "centre_eV": -3.73, "lower_mark_eV": -6.6, "upper_mark_eV": -0.8}}, "states_at_the_fermi_level_per_eV_per_atom": 0.57, "mean_states_per_eV_per_atom_in_ranges_from_the_fermi_level": {"−1.5 to 0 eV": 0.58, "−0.3 to 0 eV": 0.64, "0 to 0.3 eV": 0.53, "0 to 1.5 eV": 0.39}, "shares_at_the_fermi_level_percent": {"Ni 3d": 31, "Ge 4p": 29, "Pt 5d": 16, "Ca 3d": 12, "Ge 4s": 3, "the rest": 8}, "states_at_the_fermi_level_per_eV_per_atom_of_its_element": {"Ca 3d": 0.35, "Ni 3d": 0.9, "Pt 5d": 0.47, "Ge 4s": 0.046, "Ge 4p": 0.42}}, "ground_state": {"method": "r²SCAN", "program": "our DFT code", "energy_above_hull_meV_per_atom": 36, "magnetic_order": "none"}, "notes_on_the_results": {"notes": ["Within 1.5 eV of the Fermi level the density of states, per eV and atom and averaged over about 0.1 eV, is highest (0.78) at −1.20 eV. It stays above half of that from −2.98 to −0.83 eV, which reaches beyond those 1.5 eV. Within 1.5 eV of the Fermi level it is lowest (0.24) at the upper end of that range."]}, "run_times": {"this_property": ["Our DFT code, r²SCAN single point with density of states, 2 runs (5 atoms, 9×9×9 k-mesh, 17×17×17 k-mesh for the density of states): 61 to 62 s each on 4 vCPUs (AMD EPYC).", "Of these, the runs added for the analysis of the shells (methods run: r²SCAN) used 4.1 vCPU-minutes.", "Of these, the runs added for the analysis of the Fermi level (methods run: r²SCAN) used 4.1 vCPU-minutes.", "A calculation may also rest on runs that weren't added for it."]}}